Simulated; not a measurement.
{"formula": "Na3SiSe4", "space_group": "P2_1/c", "property": "doping limits", "method": {"name": "r²SCAN+rVV10 supercells of the charged native defects, at one k-point, corrected for their size, and set against HSE06's band edges", "program": "VASP 6.6.1, with our DFT code for the band edges and the permittivity, and pydefect 0.10.1 for the correction", "known_error": "Where two crystals' limits differed by 0.75 eV or more, the one with the lower value had reached the higher measured carrier density in 26 of 26 p-type pairs, mostly against three oxides, and 36 of 47 n-type ones, and in wide gaps the limits can be too hopeful by 0.7 eV or more."}, "notes": ["A limit is the Fermi level at which the first of these native defects costs nothing, and says nothing of whether a dopant dissolves or is shallow.", "The remaining notes are on the crystal's structure and ground state.", "The gap in r²SCAN+rVV10 is typically 20 to 30% too narrow, by our tests."], "caution": "Some of these results are doubtful; see the notes after them.", "structure": {"cell": {"a": 7.256, "b": 16.859, "c": 13.624, "beta": 98.96}, "sites": [["Na", "4e", 0.0137, 0.202, 0.2848], ["Na", "4e", 0.0537, 0.5505, 0.7185], ["Na", "4e", 0.2468, 0.0659, 0.5004], ["Na", "4e", 0.2972, 0.6703, 0.9913], ["Na", "4e", 0.4278, 0.6118, 0.4788], ["Na", "4e", 0.4272, 0.1727, 0.7675], ["Si", "4e", 0.1128, 0.2243, 0.0277], ["Si", "4e", 0.3923, 0.5265, 0.231], ["Se", "4e", 0.058, 0.1812, 0.6365], ["Se", "4e", 0.1403, 0.6808, 0.5753], ["Se", "4e", 0.139, 0.5662, 0.1266], ["Se", "4e", 0.1975, 0.1077, 0.1177], ["Se", "4e", 0.3233, 0.0323, 0.8674], ["Se", "4e", 0.3362, 0.2341, 0.4431], ["Se", "4e", 0.4072, 0.5431, 0.8469], ["Se", "4e", 0.4791, 0.1512, 0.2202]], "relaxed_in": "r²SCAN+rVV10", "starting_structure": "a calculated one from the Materials Project"}, "values": {"host_band_gap_eV": 2.73, "p_type_limit_above_valence_band_eV": 0.72, "n_type_limit_below_conduction_band_eV": null, "growth_for_these_limits": "the best for each doping"}, "ground_state": {"method": "r²SCAN+rVV10", "program": "our DFT code", "energy_above_hull_meV_per_atom": 1, "magnetic_order": "none"}, "notes_on_the_results": {"notes": ["The limits are from vacancies of Na, Si and Se; the vacancy of a whole Si₂Se₈ group; interstitial Na, Si and Se; the antisites Na on Si, Na on Se, Si on Na, Si on Se, Se on Na and Se on Si. Of the sites of Na and Se, only three each were calculated. Net charges are in brackets, with any spin. The elements' usual charges are no guide here, so each is taken with its electrons paired at growing charges of both signs, up to one that is too great for it, and beyond 4 only as far as its ions' full charges lead. One that involves only Na keeps its usual charge, though. Unpaired electrons are tried where one of those states has a level for them. A listed state needn't be the defect's stable one anywhere in the gap, and at a high charge may include carriers that the host traps beside it. A defect that rebuilds its bonds in a way that wasn't calculated may cost less, which would make a limit too hopeful. No group was calculated as an interstitial. The supercell has 128 atoms, and its images lie 14.4 Å apart. There, at one mean-value k-point, away from Γ, VASP relaxed 246 defect structures with PBEsol, and then, with r²SCAN+rVV10, each defect's best at each charge that it held. A relaxation stops, often at its first step in the second functional, once it is predicted to gain under 4 meV more in the first or 8 meV in the second, and that gain is counted. One that runs out of steps may have up to 50 meV left. The size correction (after Kumagai and Oba) uses a static permittivity of 8.1 to 8.5 by axis.", "Aligned by the mean electrostatic potential, HSE06's valence-band top lies 0.35 eV below r²SCAN+rVV10's, and its conduction-band bottom 0.35 eV above r²SCAN+rVV10's, whose gap is 2.04 eV with the supercell's settings. The chemical potentials are bounded by the crystal's competing phases, calculated in our DFT code with r²SCAN+rVV10 at 0 K. Any lower form of its own formula is ignored.", "p-type limit: 0.72 eV, counted from the valence-band top into the gap. With the Fermi level there, interstitial Na (+) costs nothing. This is in the growth that favours p-type doping most, with chemical potentials, counted from the elements at 0 K, of −2.09 eV for Na, −1.85 eV for Si and 0.00 eV for Se, in equilibrium with elemental Se, solid Na₄SiSe₄ (structure by analogy) and solid Na₂SiSe₃ (structure by analogy). The limit depends on how stable solid Na₄SiSe₄ and solid Na₂SiSe₃ really are, for which only a predicted structure was used.", "In that growth, with the Fermi level at the valence-band top, the formation energies, in the order in which the donors would pin it, are −0.72 eV for interstitial Na (+), −0.32 eV for interstitial Se (2+), −0.01 eV for Se on Si (2+), 0.31 eV for Na on Si (3+), 0.30 eV for Na on Si (2+, spin 1/2), 0.31 eV for Se on Na (2+, spin 1/2), 0.18 eV for interstitial Se (+, spin 1/2), 0.60 eV for Se on Na (3+), 0.55 eV for the Se vacancy (2+), 1.14 eV for interstitial Si (4+), 0.96 eV for Na on Se (3+), 0.68 eV for the Si vacancy (2+), 0.35 eV for Se on Na (+), 1.13 eV for Si on Na (3+), 0.52 eV for Na on Se (+), 0.55 eV for Se on Si (+, spin 1/2), 1.79 eV for interstitial Si (3+, spin 1/2), 0.65 eV for the Si vacancy (+, spin 1/2), 1.38 eV for Na on Se (2+, spin 1/2), 4.24 eV for the Si₂Se₈ vacancy (6+), 1.47 eV for Si on Na (2+, spin 1/2), 1.49 eV for interstitial Si (2+), 4.04 eV for the Si₂Se₈ vacancy (5+, spin 1/2), 3.40 eV for the Si₂Se₈ vacancy (4+), 3.55 eV for Si on Se (4+), 2.05 eV for Si on Se (2+), 3.67 eV for Si on Se (3+, spin 1/2), 1.27 eV for the Se vacancy (+, spin 1/2), 1.34 eV for Na on Si (+), 1.71 eV for interstitial Si (+, spin 1/2), 1.91 eV for Si on Na (+) and 3.06 eV for Si on Se (+, spin 1/2). Where a defect costs more at a greater charge, by these energies it never takes that charge with the Fermi level in the gap. For the Si₂Se₈ vacancy (2+) there is only a rough estimate from PBEsol, by which it would pin the Fermi level later. Interstitial Na (+) has 6 Se at 2.94 to 3.14 Å and 2 Na at 3.46 Å.", "n-type limit: not settled, since the whole cell rearranged around one form of the Se vacancy (4−), interstitial Se (4−), one form of Se on Na (3−), one form of Se on Si (2−), Se on Si (4−) and Se on Si (6−), which might pin first. The structures that did settle put it at 0.88 eV or more, counted from the conduction-band bottom into the gap. With the Fermi level at that value, interstitial Se (2−) costs nothing. This is in the same growth.", "In that growth, with the Fermi level at the conduction-band bottom, the formation energies, in the order in which the acceptors would pin it, are −1.76 eV for interstitial Se (2−), −0.85 eV for the Na vacancy (−), −1.30 eV for the Se vacancy (2−), −0.64 eV for Se on Na (−), −1.85 eV for the Si vacancy (3−, spin 1/2), −0.60 eV for interstitial Se (−, spin 1/2), −1.74 eV for Se on Na (3−), −1.61 eV for Se on Si (3−, spin 1/2), −0.86 eV for Se on Si (2−), −1.46 eV for the Si vacancy (4−), −0.97 eV for Na on Si (3−), −0.65 eV for Se on Na (2−, spin 1/2), −0.54 eV for the Si vacancy (2−), −0.82 eV for interstitial Si (4−), −0.82 eV for the Se vacancy (4−), −0.60 eV for Si on Na (3−), −0.52 eV for interstitial Si (3−, spin 1/2), −0.37 eV for the Se vacancy (3−, spin 1/2), 0.01 eV for Na on Se (3−), 0.05 eV for Na on Si (2−, spin 1/2), 0.06 eV for the Se vacancy (−, spin 1/2), 0.18 eV for Si on Na (2−, spin 1/2), 0.09 eV for the Si vacancy (−, spin 1/2), 0.32 eV for interstitial Si (2−), 0.33 eV for Na on Se (2−, spin 1/2), 0.34 eV for Se on Si (−, spin 1/2), 0.55 eV for Na on Si (−), 1.17 eV for Si on Na (−), 1.40 eV for interstitial Si (−, spin 1/2), 2.81 eV for Si on Se (2−, spin 1), 1.84 eV for Na on Se (−) and 3.71 eV for Si on Se (−, spin 1/2). Where a defect costs more at a greater charge, by these energies it never takes that charge with the Fermi level in the gap. For the Si₂Se₈ vacancy (2−), the Si₂Se₈ vacancy (4−), a lower form of Na on Se (3−), a lower form of Si on Se (2−, spin 1) and Si on Se (4−) there is only a rough estimate from PBEsol, by which each would pin the Fermi level later. Interstitial Se (2−) has 2 Se at 2.61 to 2.69 Å and 4 Na at 2.94 to 3.07 Å, and one Na atom has moved 1.1 Å off its site.", "HSE06 often falls short in a gap this wide. DD-RSH-CAM, a hybrid whose exact exchange follows the crystal's screening in r²SCAN, puts the band edges 3.7 eV apart, by our DFT code and without spin–orbit coupling. With its edges in place of HSE06's, the same defects would give a p-type limit of 1.26 eV. In our tests on four oxides and nitrides, published n-type limits lay within about 0.2 eV of DD-RSH-CAM's, and three p-type ones between the two hybrids'.", "The Si vacancy (4+), the Si vacancy (3+), the Se vacancy (4+), the Se vacancy (3+), the Si₂Se₈ vacancy (8+), the Si₂Se₈ vacancy (7+), interstitial Se (4+), interstitial Se (3+), Si on Se (6+), Si on Se (5+), Se on Si (4+) and Se on Si (3+) are left out, since each doesn't hold that charge here, and takes electrons from the valence band or from distant atoms. Whether a defect holds a charge was tested only in PBEsol or r²SCAN, so a state that is left out might be held with the Fermi level between r²SCAN's band edge and HSE06's."]}, "run_times": {"this_property": ["Our DFT code, r²SCAN single point, 2 runs (64 atoms): 12 s (8 k-points) and 80 s (36 k-points) on 16 vCPUs.", "Our DFT code, r²SCAN single point with band energies, 3 runs (64 atoms): from 56 s (16 k-points, bands at 4 k-points) to 1.8 min (8 k-points, bands at 34 k-points) on 16 vCPUs (Intel Xeon), summing to 4.2 min.", "Our DFT code, HSE06 single point with band energies (64 atoms, 3 k-points, bands at 2 k-points): 11 min on 32 vCPUs (Intel Xeon).", "Our DFT code, r²SCAN DFPT Γ-point phonons, permittivity and Born charges with their ground state (64 atoms, 12 k-points, further k-points of its own for the field's response): 11 min on 16 vCPUs (AMD EPYC).", "pydefect, finite-size charge corrections, 311 runs: 2 to 4 s each on 4 vCPUs, summing to 12 min.", "Our DFT code, r²SCAN DFPT permittivity and Born charges with their ground state (64 atoms, 12 k-points, further k-points of its own for the field's response): 2.4 min on 16 vCPUs (Intel Xeon).", "Our DFT code, RPA@r²SCAN dielectric matrix at one q-point with its ground state (64 atoms, 2 k-points, 6,868 empty bands, 100 eV screening cutoff): 35 min on 32 vCPUs (Intel Xeon).", "Our DFT code, DD-RSH-CAM single point (64 atoms, 3 k-points): 8.1 min on 32 vCPUs (Intel Xeon).", "Our DFT code, DD-RSH-CAM's screened stand-in single point with band energies (64 atoms, 3 k-points, bands at 2 k-points): 11 min on 32 vCPUs (Intel Xeon).", "Its runs, timed or not, include those on the perfect crystal, and any on an element, but not those behind its hull of competing phases."]}}